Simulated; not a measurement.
{"formula": "SrPS4", "space_group": "P-1", "property": "effective masses", "method": {"name": "r²SCAN+rVV10 without spin–orbit coupling or phonons, as the bare bands' conductivity masses, averaged over each edge's carriers at 300 K", "program": "The DFT code and BoltzTraP2 26.3.1", "known_error": "In our tests against HSE06 with spin–orbit coupling, r²SCAN's mean masses were 8% off for the electrons of 12 semiconductors and 13% off for the holes of nine, which were mostly too light."}, "notes": ["A carrier's mass is the harmonic mean over directions.", "The distance to the next band is the least at one k-point, among the states within 0.1 eV of the edge.", "Coordinates of k are in the reciprocal axes of the conventional cell.", "The remaining notes are on the crystal's structure and ground state.", "The gap in r²SCAN+rVV10 is typically 20 to 30% too narrow, by our tests."], "caution": "Some of these results are doubtful; see the notes after them.", "structure": {"cell": {"a": 6.188, "b": 6.975, "c": 7.587, "alpha": 81.8, "beta": 86.6, "gamma": 66.59}, "sites": [["Sr", "2i", 0.1704, 0.236, 0.2793], ["P", "2i", 0.2091, 0.2168, 0.7544], ["S", "2i", 0.0828, 0.6813, 0.0974], ["S", "2i", 0.2561, 0.9545, 0.6453], ["S", "2i", 0.2805, 0.4379, 0.5899], ["S", "2i", 0.4898, 0.8658, 0.078]], "relaxed_in": "r²SCAN+rVV10", "starting_structure": "a calculated one from the Alexandria database"}, "values": {"electron_mass_mₑ": 2.6, "electron_masses_by_direction_mₑ": {"at 17° from the normal to the bc plane": 1.9, "at 16° from the normal to the ab plane": 2.1, "at 12° from b": 6.4}, "electron_density_of_states_mass_mₑ": 5.6, "effective_density_of_conduction_states_at_300_K_per_cm3": 3.4e+20, "conduction_bottom_at": "zone-boundary point k = (0.5, 0, 0)", "distance_to_the_next_conduction_band_eV": 0.47, "hole_mass_mₑ": 0.95, "hole_masses_by_direction_mₑ": {"at 11° from a": 0.5, "at 11° from the normal to the ac plane": 1.5, "at 11° from the normal to the ab plane": 1.9}, "hole_density_of_states_mass_mₑ": 1.0, "effective_density_of_valence_states_at_300_K_per_cm3": 2.7e+19, "valence_top_at": "zone-boundary point k = (0, 0.5, 0)", "distance_to_the_next_valence_band_eV": 0.39}, "ground_state": {"method": "r²SCAN+rVV10", "program": "dft", "energy_above_hull_meV_per_atom": 61, "magnetic_order": "none"}, "notes_on_the_results": {"notes": ["HSE06 puts the conduction bottom at Γ, so the electrons' masses may differ from these."]}, "run_times": {"this_property": ["r²SCAN+rVV10 single point with band energies, 5 runs (12 atoms, 48 k-points): from 12 s (bands at 307 k-points) to 21 s (bands at 320 k-points) on 16 vCPUs (AMD EPYC), summing to 73 s.", "r²SCAN+rVV10 single point with band energies (12 atoms, 48 k-points, bands at 1 k-point): 16 s on 4 vCPUs (AMD EPYC).", "BoltzTraP2, band interpolation and Boltzmann transport (12 atoms, 3 bands, 634 irreducible k-points): 10 s on 4 vCPUs (AMD EPYC).", "Together these used 21 vCPU-minutes."]}}